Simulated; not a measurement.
{"reaction": "ZrF3 → ZrF2 + F", "what": "Loss of F from zirconium trifluoride as a radical, in the gas", "about": "Each species is calculated as one uncharged molecule in vacuum, in its lowest form found, whatever its form in a real solid, liquid or vapour. Molecules are chosen to fill series, and some have never been made.", "series": ["Loss of F from MF3 as a radical, in the gas", "Loss of X from ZrX3 as a radical, in the gas", "Loss of F from ZrFₙ as a radical, in the gas"], "method": {"program": "The DFT code, in Gaussian basis sets, with all electrons and scalar relativity (X2C).", "structures": "Shapes, conformers and spins were searched with the learned potential OrbMol-v2. The lowest few of each spin were then relaxed in PBE0-D3(BJ), which also gave the harmonic vibrations. That used x2c-TZVPPall on C and H, and the energies' basis on other atoms.", "energies": "Single points on those structures, each with a search for lower electronic states, in x2c-TZVPPall (quadruple zeta from K on) with added diffuse functions, and with no counterpoise correction. Open shells are unrestricted, and so is a singlet where that lowers it. Each species has the spin that is lowest in ωB97M-V, which is the main method. ωB97M(2) is a double hybrid. Its second-order term can fail badly for a partly filled d shell, above all in the first row.", "CCSD(T)": "On restricted Hartree–Fock orbitals, in x2c-TZVPPall, plus MP2's change on going to x2c-QZVPPall with added diffuse functions. Hf to Hg instead have cc-pwCVTZ-PP and cc-pwCVQZ-PP, with core potentials. The valence is correlated, with any shells just under it, and the rest is frozen. It isn't extrapolated to a complete basis.", "thermal_terms": "An ideal gas at 1 bar, of rigid rotors with PBE0-D3(BJ)'s unscaled harmonic vibrations. The entropy of modes under about 100 cm⁻¹ is damped by Grimme's formula. Only one conformer counts, so entropies and free energies of floppy molecules are rough. All the methods share these terms, and the spin–orbit shift.", "charges_and_bond_orders": "Intrinsic charges and spin populations come from the DFT code's own form of intrinsic atomic orbitals, and bond orders are Wiberg–Mayer indices in similar orbitals.", "spin_orbit_coupling": "Its shift is that of self-consistent two-component PBE0, in a triple-zeta basis with spin–orbit core potentials on heavy atoms. A light degenerate radical has its first-order lowering instead, and a free F, Cl or Br atom has its hydride's shift plus that lowering (an atom's from the DFT code's built-in PBE atom)."}, "check_against_measurements": "This reaction counts as unchecked, as the check had too few cases like it. On 30 measured transition metals' bond enthalpies (nearly all to F, Cl or methyl, and none of them to Zr or Hf), ωB97M-V is off by a mean of 18 kJ/mol (4.8%), and passes the marks that were set beforehand.", "check_of_the_search": "Of 139 random reactions that were searched again, with 2.5 times the effort and other random starts, 0 of 263 species and 2 of 32 saddles came out over 4 kJ/mol lower. The largest fall in a barrier was 41 kJ/mol (13%). The reaction enthalpies moved by a mean of 0.1 kJ/mol (0.04%). That leaves out 1 whose repeat hadn't ended.", "doubts": ["Some of these results are doubtful; see the notes after them."], "products_less_reactants": {"enthalpy_at_298_K_kJ_per_mol": {"ωB97M-V": 673.9, "PBE0-D3(BJ)": 657.8, "r²SCAN-D4": 670.2, "ωB97M(2)": 671.5, "CCSD(T)": 673.7}, "agreement": "The 5 values agree on its sign. They span 16 kJ/mol, or 2% of ωB97M-V's.", "its_parts_kJ_per_mol": {"ωB97M-V electronic energy": 678.9, "spin–orbit shift": -1.9, "PBE0-D3(BJ) zero-point energy": -5.7, "heating to 298 K": 2.6}, "PBE0-D3(BJ)_entropy_at_298_K_J_per_mol_K": 136, "ωB97M-V_Gibbs_energy_at_1_bar_kJ_per_mol": {"298 K": 633, "500 K": 605, "700 K": 577}, "D3(BJ)_dispersion's_part_of_PBE0's_value_kJ_per_mol": 1.4}, "the_broken_bond_in_PBE0-D3(BJ)": {"ligand": "F", "distances_Å": {"Zr–F": 1.9}, "bond_order": 0.84, "relaxed_force_constant_N_per_m": 390, "ligand's_intrinsic_charge_e": -0.51, "ligand's_Bader_charge_e": -0.72, "electronic_energy_to_part_the_unrelaxed_fragments_kJ_per_mol": 666, "their_relaxation_afterwards_kJ_per_mol": {"the rest": -4, "the ligand": 0}}, "ceilings_on_the_rate": {"method": "A rough ceiling, as no path was searched: the equilibrium constant, times the rate at which the two products would rejoin if every collision of hard spheres 5 Å across did so, and at most kT/h. A barrier to rejoining, a change of spin or the need to line up makes the real rate lower, perhaps by powers of ten. It's the forward rate alone, in the high-pressure limit, so a small molecule at a reactor's pressure can be far slower, and a surface far faster. The rates aren't checked against measurements, and an error of 10 kJ/mol changes one 8-fold at 300 °C. The methods share their entropies, whose error can be tenfold too, and isn't in the spread.", "200 °C": {"log10_of_the_rate_per_s": {"ωB97M-V": -57.2, "PBE0-D3(BJ)": -55.5, "r²SCAN-D4": -56.8, "ωB97M(2)": -57.0, "CCSD(T)": -57.2}, "spread_across_methods_in_powers_of_ten": 1.8, "in_ωB97M-V": {"set_by": "the products' parting", "ΔH_kJ_per_mol": 674, "log10_of_the_prefactor_of_exp(−ΔH/RT)_per_s": 17.2}}, "300 °C": {"log10_of_the_rate_per_s": {"ωB97M-V": -44.3, "PBE0-D3(BJ)": -42.8, "r²SCAN-D4": -43.9, "ωB97M(2)": -44.1, "CCSD(T)": -44.3}, "spread_across_methods_in_powers_of_ten": 1.5, "in_ωB97M-V": {"set_by": "the products' parting", "ΔH_kJ_per_mol": 674, "log10_of_the_prefactor_of_exp(−ΔH/RT)_per_s": 17.2}}, "400 °C": {"log10_of_the_rate_per_s": {"ωB97M-V": -35.2, "PBE0-D3(BJ)": -33.9, "r²SCAN-D4": -34.9, "ωB97M(2)": -35.0, "CCSD(T)": -35.1}, "spread_across_methods_in_powers_of_ten": 1.2, "in_ωB97M-V": {"set_by": "the products' parting", "ΔH_kJ_per_mol": 674, "log10_of_the_prefactor_of_exp(−ΔH/RT)_per_s": 17.1}}}, "species": [{"species": "ZrF3", "name": "zirconium trifluoride", "formula": "F3Zr", "spin": "doublet", "⟨S²⟩_in_ωB97M-V": 0.751, "starts_relaxed": {"by the learned potential": 16, "by DFT, until clearly higher": 5}, "in_PBE0-D3(BJ)": {"bonds_to_the_centre": [{"ligand": "F", "count": 3, "distances_Å": {"Zr–F": 1.9}, "bond_order": 0.84, "relaxed_force_constant_N_per_m": 390, "ligand's_intrinsic_charge_e": -0.51}], "angles_degrees": {"F–Zr–F": [120]}, "centre's_charge_e": {"intrinsic": 1.52, "Bader": 2.17}, "centre's_intrinsic_spin_population": 1.02, "dipole_moment_D": 0.0, "highest_filled_level_eV": -5.88, "orbital_gap_eV": 3.57, "zero_point_energy_kJ_per_mol": 14.1, "entropy_at_298_K_J_per_mol_K": 312, "strongest_harmonic_infrared_bands_[cm⁻¹,km/mol]": [[160, 21], [671, 419]], "atoms_Å": "Zr 0.000 0.000 0.000; F 0.396 1.121 -1.483; F 1.314 -0.306 1.338; F -1.711 -0.814 0.145"}}, {"species": "ZrF2", "name": "zirconium difluoride", "formula": "F2Zr", "spin": "triplet", "⟨S²⟩_in_ωB97M-V": 2.001, "spins_tried": ["singlet", "triplet"], "electronic_energies_of_other_low_spins_over_this_one_kJ_per_mol": {"broken-symmetry singlet (a mixture of spins, with ⟨S²⟩ = 0.79 in ωB97M-V)": {"ωB97M-V": 8.3, "PBE0-D3(BJ)": 15.5, "r²SCAN-D4": 12.7, "ωB97M(2)": 13.1}}, "starts_relaxed": {"by the learned potential": 18, "by DFT, until clearly higher": 6}, "in_PBE0-D3(BJ)": {"bonds_to_the_centre": [{"ligand": "F", "count": 2, "distances_Å": {"Zr–F": 1.905}, "bond_order": 0.85, "relaxed_force_constant_N_per_m": 369, "ligand's_intrinsic_charge_e": -0.52}], "angles_degrees": {"F–Zr–F": [133]}, "centre's_charge_e": {"intrinsic": 1.03, "Bader": 1.48}, "centre's_intrinsic_spin_population": 2.0, "dipole_moment_D": 1.66, "highest_filled_level_eV": -5.36, "orbital_gap_eV": 2.97, "zero_point_energy_kJ_per_mol": 8.4, "entropy_at_298_K_J_per_mol_K": 289, "strongest_harmonic_infrared_bands_[cm⁻¹,km/mol]": [[119, 8], [635, 56], [646, 185]], "atoms_Å": "Zr 0.000 0.000 0.000; F 1.825 0.517 0.182; F -1.465 0.738 -0.970"}}, {"species": "F", "name": "fluorine atom", "formula": "F", "smiles": "[F]", "spin": "doublet", "⟨S²⟩_in_ωB97M-V": 0.752}], "notes_on_the_results": {"doubts": ["In ωB97M-V the broken-symmetry singlet (a mixture of spins, with ⟨S²⟩ = 0.79 in ωB97M-V) of ZrF2 is only 8 kJ/mol higher, which is too little to be sure of its spin."]}, "run_times": ["search over shapes, conformers and spins, with the learned potential OrbMol-v2, 2 runs (3 to 4 atoms): 10 to 12 s each on 4 vCPUs (AMD EPYC).", "PBE0-D3(BJ) relaxations and vibrations, in the DFT code, 3 runs (1 to 4 atoms): 4 to 544 s each on 4 vCPUs (AMD EPYC).", "single points in four functionals, with PBE0's charges and bond orders, in the DFT code, 4 runs (1 to 4 atoms): 3 to 129 s each on 4 vCPUs (AMD EPYC).", "PBE0 single points without and with spin–orbit coupling, in the DFT code, 3 runs (2 to 4 atoms): 3 to 32 s each on 4 vCPUs (AMD EPYC).", "CCSD(T) in a triple-zeta basis, and MP2 in a quadruple-zeta one, in the DFT code (4 atoms): 85 s on 8 vCPUs (AMD EPYC).", "CCSD(T) in a triple-zeta basis, and MP2 in a quadruple-zeta one, in the DFT code, 2 runs (1 to 3 atoms): 4 to 72 s each on 4 vCPUs (AMD EPYC).", "PBE0-D3(BJ) single points of the two unrelaxed fragments, in the DFT code (3 atoms): 12 s on 4 vCPUs (AMD EPYC)."]}